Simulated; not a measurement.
{"material": "ZrO2 with uncompensated vacancies on 4.69% of the O sites, stress-free", "series": ["ZrO2 with n uncompensated anion vacancies, in a cell of 32 formula units, stress-free: the number n changes", "Fluorite oxides with 3 uncompensated anion vacancies, in a cell of 32 formula units, stress-free: the host changes"], "method": "Plane-wave PAW DFT in our DFT code, with static nuclei, in a neutral periodic cell of 32 formula units, Zr32O61. Structures were searched with the learned potential PET-MAD, which also proposed the steps, and relaxed on r²SCAN+rVV10's forces at the k-point (¼, ¼, ¼). Values in r²SCAN, PBEsol and LDA are each relaxed again in that functional, on its own lattice, and HSE06's are single points on the r²SCAN+rVV10 structures. Energies, gaps and charges are taken on four k-points that include Γ, after a search for lower electronic states, which also tries spin in the main method, and in the others if the gap is narrow. A gap is between the last filled and the first empty level there, a defect's included. The smooth cutoff is centred at 570 eV, or 510 eV in HSE06. The cell's edges are free and its angles held, but for the monoclinic phase's own. The polar phase's long axis is a, its polar and spacer layers alternate along b, and its polar axis is c. Space groups are those of the pure oxides. Each phase was tested for a plateau by relaxing its atoms further, towards 0.001 eV/Å, and then its cell if they moved, and any fall of over 0.5 meV per formula unit was kept. Coordinations are Hoppe's effective ones, with their weighted bond lengths. Uncompensated vacancies were put in one at a time, and r²SCAN+rVV10 tried each on every distinct site of each stress-free phase. The search for the tetragonal phase leans against forms in which Hf and Zr lose their eighth bond, and of two searches for a sevenfold phase, one that keeps it whole is preferred to one that half collapses. Two cells' levels are lined up by the mean electrostatic potential at their O atoms. There is no vibrational, surface or interface energy.", "known_errors": ["The checks against measurements give mean differences, for r²SCAN+rVV10 unless another method is named. Our marks were set beforehand. A value's is in brackets, and changes between compositions or stresses have to be within 50% of their size, with 80% going the right way.", "The polar phase's lattice constants, against measured ones of HfO2 with Ce, Y or Zr and of ZrO2: 0.6% off on 16 values (mark 1%). This met our marks.", "The HSE06 gap, against a film of Hf0.5Zr0.5O2: 6% too high on 1 value (mark 10%). This met our marks.", "The tetragonal phase's energy over the monoclinic's at 0 K, against the heats of that change in hot HfO2 and ZrO2: 28% too high on 2 values (mark 30%); the change is 98% off. This missed our marks.", "Whether the dopants with which one lab found a high remanent polarisation (Y, La, Sr, Ba, Nd, Sm and Er) favour polar over monoclinic HfO2, at 6.25%, more than those with a low one (Al, Ga, In, Mg, Co and Ni): 42 of 42 pairs go the right way. This met our marks. The order within either group wasn't tested.", "Which way HfO2's phases move with more Y, Sr, Ba, Mg or Ce, against experiment: 5 of 6 go the right way. This met our marks. The wrong one is Mg's.", "Other dopants weren't checked, nor the effects of vacancies or strain.", "VASP's r²SCAN+rVV10 differs by 6% on 23 energies (of 36 meV per formula unit on average).", "In undoped crystals, on 33 energies (of 47 meV per formula unit on average), the differences from the RPA are 6% for r²SCAN+rVV10, 33% for r²SCAN, 13% for PBEsol, 35% for LDA and 50% for HSE06.", "A doped cell's stress-free phases are searched twice, the second time harder. So a lower form may remain.", "Another quasi-random arrangement of the dopants changed 84 energies between phases by 24% on average, and 28 meV per formula unit at most."], "energy_over_the_polar_phase_meV_per_formula_unit": {"monoclinic (P2₁/c)": {"r²SCAN+rVV10": -24.6, "r²SCAN": -40.2, "PBEsol": -39.9, "LDA": -28.0, "HSE06": -51.5, "methods_agree_on_the_sign": "yes"}, "antipolar orthorhombic (Pbca)": {"r²SCAN+rVV10": -17.7, "r²SCAN": -14.3, "PBEsol": -15.9, "LDA": -17.8, "HSE06": -12.2, "methods_agree_on_the_sign": "yes"}, "tetragonal (P4₂/nmc)": {"r²SCAN+rVV10": 13.3, "r²SCAN": 17.3, "PBEsol": 15.7, "LDA": -1.7, "HSE06": 17.7, "methods_agree_on_the_sign": "too close to tell"}}, "lowest_of_these": {"r²SCAN+rVV10": "monoclinic", "r²SCAN": "monoclinic", "PBEsol": "monoclinic", "LDA": "monoclinic", "HSE06": "monoclinic"}, "changes": {"from": "ZrO2, stress-free", "the monoclinic (P2₁/c) phase's energy over the polar phase's, in meV per formula unit": {"r²SCAN+rVV10": 9.6, "r²SCAN": 10.2, "PBEsol": 12.8, "LDA": 11.5, "HSE06": 11.2, "methods_agree_on_the_sign": "yes"}, "the antipolar orthorhombic (Pbca) phase's energy over the polar phase's, in meV per formula unit": {"r²SCAN+rVV10": -3.9, "r²SCAN": -4.3, "PBEsol": -4.7, "LDA": -4.6, "HSE06": -4.8, "methods_agree_on_the_sign": "yes"}, "the tetragonal (P4₂/nmc) phase's energy over the polar phase's, in meV per formula unit": {"r²SCAN+rVV10": -13.5, "r²SCAN": -13.1, "PBEsol": -10.3, "LDA": -11.8, "HSE06": -14.0, "methods_agree_on_the_sign": "yes"}, "the polar phase's gap, in eV": {"r²SCAN+rVV10": -2.83, "r²SCAN": -2.86, "PBEsol": -2.63, "LDA": -2.68, "HSE06": -3.34, "methods_agree_on_the_sign": "yes"}, "the polar phase's last filled and first empty levels, in eV": {"HSE06": [3.14, -0.2]}}, "phases": {"polar orthorhombic (Pca2₁)": {"search": "The last vacancy had 62 distinct sites, and r²SCAN+rVV10 refined 6.", "r²SCAN+rVV10": {"a_b_c_A": [5.268, 5.064, 5.052], "volume_per_cation_site_A3": 33.7, "by_element": {"Zr": {"coordination": 6.4, "bond_A": 2.142, "bader_charge_e": 2.57}, "O": {"coordination": 3.4, "bond_A": 2.141, "bader_charge_e": -1.35}}, "mean_anion_shifts_from_fluorite_A": {"tetragonal_along_a": 0.374, "polar_along_c": 0.317, "antipolar_along_c": 0.311}, "rms_shift_from_the_pure_phase_A": 0.05}, "r²SCAN": {"a_b_c_A": [5.281, 5.076, 5.07]}, "PBEsol": {"a_b_c_A": [5.253, 5.054, 5.039]}, "LDA": {"a_b_c_A": [5.212, 5.019, 4.996]}, "gap_eV": {"r²SCAN+rVV10": 1.57, "r²SCAN": 1.54, "PBEsol": 1.24, "LDA": 1.22, "HSE06": 2.18}, "lowest_sites_found": [{"what": "anion vacancy", "bonded_sites": ["Zr", "Zr", "Zr", "Zr"], "nearest_vacancy_A": 3.5}, {"what": "anion vacancy", "bonded_sites": ["Zr", "Zr", "Zr", "Zr"], "nearest_vacancy_A": 3.5}, {"what": "anion vacancy", "bonded_sites": ["Zr", "Zr", "Zr", "Zr"], "nearest_vacancy_A": 5.7}]}, "monoclinic (P2₁/c)": {"search": "The last vacancy had 62 distinct sites, and r²SCAN+rVV10 refined 6.", "r²SCAN+rVV10": {"a_b_c_A": [5.261, 5.119, 5.237], "angles_deg": [90.0, 90.0, 98.9], "volume_per_cation_site_A3": 34.83, "by_element": {"Zr": {"coordination": 6.4, "bond_A": 2.139, "bader_charge_e": 2.57}, "O": {"coordination": 3.4, "bond_A": 2.14, "bader_charge_e": -1.35}}}, "r²SCAN": {"a_b_c_A": [5.311, 5.148, 5.227], "angles_deg": [90.0, 90.0, 99.3]}, "PBEsol": {"a_b_c_A": [5.27, 5.118, 5.215], "angles_deg": [90.0, 90.0, 99.4]}, "LDA": {"a_b_c_A": [5.208, 5.073, 5.188], "angles_deg": [90.0, 90.0, 99.2]}, "gap_eV": {"r²SCAN+rVV10": 0.9, "r²SCAN": 0.9, "PBEsol": 0.55, "LDA": 0.5, "HSE06": 1.43}, "last_filled_and_first_empty_levels'_shifts_from_the_polar_phase_eV": {"HSE06": [0.65, -0.1]}, "lowest_sites_found": [{"what": "anion vacancy", "bonded_sites": ["Zr", "Zr", "Zr", "Zr"], "nearest_vacancy_A": 4.3}, {"what": "anion vacancy", "bonded_sites": ["Zr", "Zr", "Zr"], "nearest_vacancy_A": 4.0}, {"what": "anion vacancy", "bonded_sites": ["Zr", "Zr", "Zr", "Zr"], "nearest_vacancy_A": 4.0}]}, "antipolar orthorhombic (Pbca)": {"search": "The last vacancy had 31 distinct sites, and r²SCAN+rVV10 refined 6.", "r²SCAN+rVV10": {"a_b_c_A": [5.261, 5.035, 5.053], "volume_per_cation_site_A3": 33.46, "by_element": {"Zr": {"coordination": 6.5, "bond_A": 2.144, "bader_charge_e": 2.57}, "O": {"coordination": 3.4, "bond_A": 2.142, "bader_charge_e": -1.35}}}, "r²SCAN": {"a_b_c_A": [5.27, 5.048, 5.07]}, "PBEsol": {"a_b_c_A": [5.249, 5.024, 5.04]}, "LDA": {"a_b_c_A": [5.213, 4.988, 4.996]}, "gap_eV": {"r²SCAN+rVV10": 1.3, "r²SCAN": 1.28, "PBEsol": 0.96, "LDA": 0.93, "HSE06": 1.88}, "last_filled_and_first_empty_levels'_shifts_from_the_polar_phase_eV": {"HSE06": [0.15, -0.15]}, "lowest_sites_found": [{"what": "anion vacancy", "bonded_sites": ["Zr", "Zr", "Zr", "Zr"], "nearest_vacancy_A": 5.6}, {"what": "anion vacancy", "bonded_sites": ["Zr", "Zr", "Zr", "Zr"], "nearest_vacancy_A": 5.6}, {"what": "anion vacancy", "bonded_sites": ["Zr", "Zr", "Zr", "Zr"], "nearest_vacancy_A": 5.7}]}, "tetragonal (P4₂/nmc)": {"search": "The last vacancy had 38 distinct sites, and r²SCAN+rVV10 refined 6.", "r²SCAN+rVV10": {"a_b_c_A": [5.183, 5.074, 5.073], "volume_per_cation_site_A3": 33.36, "by_element": {"Zr": {"coordination": 6.5, "bond_A": 2.157, "bader_charge_e": 2.59}, "O": {"coordination": 3.4, "bond_A": 2.156, "bader_charge_e": -1.36}}, "rms_shift_from_the_pure_phase_A": 0.05, "share_of_Hf_and_Zr_with_eight_bonds_of_those_that_vacancies_allow": 1}, "r²SCAN": {"a_b_c_A": [5.206, 5.085, 5.084]}, "PBEsol": {"a_b_c_A": [5.158, 5.062, 5.061]}, "LDA": {"a_b_c_A": [5.096, 5.024, 5.023]}, "gap_eV": {"r²SCAN+rVV10": 1.17, "r²SCAN": 1.19, "PBEsol": 0.85, "LDA": 0.71, "HSE06": 1.74}, "last_filled_and_first_empty_levels'_shifts_from_the_polar_phase_eV": {"HSE06": [0.62, 0.18]}, "lowest_sites_found": [{"what": "anion vacancy", "bonded_sites": ["Zr", "Zr", "Zr", "Zr"], "nearest_vacancy_A": 4.4}, {"what": "anion vacancy", "bonded_sites": ["Zr", "Zr", "Zr", "Zr"], "nearest_vacancy_A": 4.4}, {"what": "anion vacancy", "bonded_sites": ["Zr", "Zr", "Zr", "Zr"], "nearest_vacancy_A": 4.4}]}, "non-polar orthorhombic (Pbcn)": {"not_found": "The Pbcn phase wasn't found with fewer vacancies, so there was no cell to put these in."}}, "r²SCAN+rVV10_structure_of_the_polar_phase": {"cell_A": [[10.536, 0.0, 0.0], [0.0, 10.129, 0.0], [0.0, 0.0, 10.104]], "fractional_positions": {"Zr": "0.0174 0.0073 0.0033; 0.0165 0.0095 0.4983; 0.9820 0.2447 0.2531; 0.9840 0.2412 0.7506; 0.0161 0.5097 0.9996; 0.0160 0.5102 0.5010; 0.9849 0.7429 0.2497; 0.9846 0.7413 0.7507; 0.2386 0.0108 0.2477; 0.2336 0.0075 0.7487; 0.2650 0.2403 0.0005; 0.2648 0.2406 0.4957; 0.2342 0.5092 0.2504; 0.2346 0.5067 0.7494; 0.2663 0.7401 0.9992; 0.2648 0.7424 0.4998; 0.5146 0.0085 0.9973; 0.5166 0.0058 0.5009; 0.4830 0.2424 0.2502; 0.4841 0.2394 0.7494; 0.5154 0.5070 0.0002; 0.5149 0.5079 0.4998; 0.4837 0.7413 0.2482; 0.4845 0.7394 0.7505; 0.7332 0.0087 0.2487; 0.7341 0.0078 0.7521; 0.7684 0.2437 0.0014; 0.7651 0.2412 0.5025; 0.7334 0.5110 0.2512; 0.7342 0.5084 0.7494; 0.7656 0.7417 0.9992; 0.7658 0.7416 0.5014", "O": "0.1212 0.1463 0.3677; 0.1316 0.1453 0.6264; 0.1165 0.1462 0.8844; 0.0657 0.4094 0.1810; 0.1843 0.4143 0.4341; 0.0648 0.4114 0.6840; 0.1866 0.4112 0.9346; 0.1322 0.6452 0.1259; 0.1169 0.6467 0.3753; 0.1328 0.6451 0.6254; 0.1174 0.6434 0.8753; 0.0660 0.9157 0.1866; 0.1870 0.9153 0.4386; 0.0638 0.9123 0.6840; 0.1847 0.9089 0.9307; 0.3812 0.1033 0.1331; 0.3816 0.1046 0.6180; 0.3685 0.1028 0.8750; 0.3101 0.3352 0.1863; 0.4338 0.3356 0.4340; 0.3154 0.3363 0.6878; 0.4400 0.3314 0.9403; 0.3822 0.6028 0.1252; 0.3671 0.6057 0.3755; 0.3827 0.6054 0.6249; 0.3679 0.6018 0.8753; 0.3150 0.8359 0.1821; 0.4329 0.8419 0.4295; 0.3155 0.8387 0.6838; 0.4357 0.8350 0.9338; 0.6332 0.1444 0.1184; 0.6120 0.1427 0.3759; 0.6328 0.1466 0.6344; 0.5633 0.4149 0.1860; 0.6843 0.4106 0.4343; 0.5645 0.4109 0.6837; 0.6832 0.4078 0.9301; 0.6331 0.6454 0.1248; 0.6163 0.6454 0.3762; 0.6327 0.6430 0.6251; 0.6180 0.6439 0.8756; 0.5667 0.9111 0.1850; 0.6872 0.9118 0.4336; 0.5648 0.9091 0.6831; 0.6842 0.9145 0.9346; 0.8895 0.1096 0.1264; 0.8652 0.1064 0.3761; 0.8832 0.1045 0.6257; 0.8624 0.1081 0.8760; 0.8128 0.3404 0.1855; 0.9347 0.3383 0.4367; 0.8163 0.3386 0.6829; 0.9357 0.3408 0.9321; 0.8828 0.6065 0.1258; 0.8672 0.6066 0.3759; 0.8833 0.6048 0.6261; 0.8665 0.6048 0.8758; 0.8168 0.8415 0.1819; 0.9357 0.8394 0.4343; 0.8138 0.8352 0.6860; 0.9353 0.8371 0.9347"}}, "run_times": ["one phase's search with PET-MAD, and its r²SCAN+rVV10 relaxations in our DFT code, 5 runs (96 atoms): 53 to 155 s each on 4 vCPUs (AMD EPYC).", "r²SCAN+rVV10 single points in our DFT code with a vacancy on each distinct site, and relaxations with steps from PET-MAD, 11 runs (93 to 95 atoms): 290 to 2,561 s each on 4 vCPUs (AMD EPYC).", "tighter r²SCAN+rVV10 relaxations of the phases in our DFT code, 4 runs (93 atoms): 57 to 226 s each on 8 vCPUs (AMD EPYC, Intel Xeon).", "r²SCAN+rVV10 single points in our DFT code with a vacancy on each distinct site, and relaxations with steps from PET-MAD (93 atoms): 801 s on 8 vCPUs (AMD EPYC).", "r²SCAN+rVV10 single points in our DFT code, with a search for lower electronic states and Bader charges (93 atoms): 1,847 s on 16 vCPUs (AMD EPYC).", "the phases, bands and saddle relaxed again in r²SCAN, in our DFT code, with steps from PET-MAD (93 atoms): 24,557 s on 8 vCPUs (AMD EPYC).", "tighter r²SCAN relaxations of the phases in our DFT code (93 atoms): 391 s on 8 vCPUs (Intel Xeon).", "r²SCAN single points in our DFT code, with a search for lower electronic states (93 atoms): 667 s on 16 vCPUs (AMD EPYC).", "the phases, bands and saddle relaxed again in PBEsol, in our DFT code, with steps from PET-MAD (93 atoms): 21,156 s on 8 vCPUs (AMD EPYC).", "tighter PBEsol relaxations of the phases in our DFT code (93 atoms): 191 s on 8 vCPUs (AMD EPYC).", "PBEsol single points in our DFT code, with a search for lower electronic states (93 atoms): 159 s on 16 vCPUs (AMD EPYC).", "the phases, bands and saddle relaxed again in LDA, in our DFT code, with steps from PET-MAD (93 atoms): 20,981 s on 8 vCPUs (AMD EPYC).", "tighter LDA relaxations of the phases in our DFT code (93 atoms): 162 s on 8 vCPUs (AMD EPYC).", "LDA single points in our DFT code, with a search for lower electronic states (93 atoms): 519 s on 16 vCPUs (AMD EPYC).", "HSE06 single points in our DFT code, with a search for lower electronic states (93 atoms): 242 s on one H200."]}